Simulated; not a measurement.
{"formula": "AuSbAs", "space_group": "P2_13", "property": "Mössbauer parameters", "of": {"nucleus": "121Sb"}, "method": {"name": "r²SCAN", "program": "dft", "known_error": "In our tests its isomer shifts missed 16 measured ones by 0.5 mm/s on average, and its quadrupole couplings missed 83 measured ones of various elements, three of them Sb's, by 10% in the median."}, "notes": ["The parameters are for atoms at rest. Velocities are for the γ ray of 37.13 keV. The coupling is eQVzz, for the ground level's tabulated quadrupole moment Q of −543 mb (Stone, IAEA, INDC(NDS)-0833, 2021).", "The isomer shift is against InSb, from the density at the nucleus by a straight line that is fitted to the measured shifts of 16 sites. In our tests that line put InSb itself at +0.47 mm/s, and not at zero. How well it ranks similar crystals hasn't been tested.", "Spin–orbit coupling is left out, which can move the gradients at and beside Au and Sb. In our tests it moved some heavy elements' by next to nothing, and Bi's in Bi₂Se₃ by over half."], "caution": "Some of these results are doubtful; see the notes after them.", "values": {"sites": {"Sb": {"isomer_shift_mm_per_s": -2.29, "quadrupole_coupling_mm_per_s": 0.7, "Vzz_1e21_V_per_m2": -1.59, "asymmetry": 0, "Vzz_axis": "along ⟨111⟩ (towards a neighbouring As)"}}}, "structure": {"cell": {"a": 6.493}, "sites": [["Au", "4a", 0.0105, 0.0105, 0.0105], ["Sb", "4a", 0.3808, 0.3808, 0.3808], ["As", "4a", 0.6179, 0.6179, 0.6179]], "relaxed_in": "r²SCAN", "starting_structure": "a calculated one from the Alexandria database"}, "ground_state": {"method": "r²SCAN", "program": "dft", "energy_above_hull_meV_per_atom": 27, "magnetic_order": "none"}, "notes_on_the_results": {"notes": ["At Sb, a coarser mesh of k-points changes the quadrupole coupling by 0.11 mm/s.", "By Löwdin's projections, Sb's valence shell holds 1.81 s and 3.18 p electrons, of which the p orbital along the axis of Vzz holds 0.97 electrons, and the two across it 1.11 each on average. These counts move charge from anions to cations, so they compare only between sites with like neighbours, and to about 0.03 electron. In our tests an imbalance of under 0.2 electron followed the gradient poorly. In a few test crystals an s electron was worth about −19 mm/s of shift, and a p electron +1."]}, "run_times": {"this_property": ["r²SCAN single point with electric field gradients, 2 runs (12 atoms): 20 s (432 k-points) and 32 s (686 k-points) on 4 vCPUs (AMD EPYC).", "r²SCAN single point (12 atoms, 432 k-points): 31 s on 4 vCPUs (AMD EPYC).", "Together these used 5.5 vCPU-minutes."]}}